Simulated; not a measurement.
{"formula": "Zr2Rh5Ga", "space_group": "Pbam", "property": "orbital make-up of the electronic states", "method": {"name": "r²SCAN, with Löwdin's projections of the states", "program": "our DFT code", "known_error": "In our tests on 61 crystals, our DFT code and VASP agreed within 0.05 eV on a centre and 1 point on a share nine times in ten, but another choice of orbitals often changes a share by 10 to 60% of itself, and typically moves a centre by 0.1 eV, or by 0.3 for an early metal's d and 0.7 for a metal's p."}, "notes": ["Our DFT code projects the states on free atoms' orbitals, made orthogonal by Löwdin's method, and our own script averages over energy, so counts and shares are approximate.", "A shell's centre is the mean energy of the middle 80% of its filled states, over all its element's atoms, and its marks are the means around their 10% and 90% points. Its count includes its share of the bonds, so a formally empty shell has one too.", "Energies are from the Fermi level, and states are counted down to −12 eV, or −17 for Zr 4d, Ga 4s and Ga 4p. A shell may have gaps between its marks, so its centre is a mean and needn't be a level. Weight in a distant band can pull a mark far out, and the centre too.", "Densities of states are of both spins, and are converged to about 5%, except beside narrow peaks and in dips. Those at the Fermi level are averaged over about 0.1 eV, so beside a steep edge they take in its tail.", "The rest of the states lies in shells that aren't named, such as most elements' outer s, or in no orbital, as between the atoms. Most metals' empty p shells aren't projected on, so their neighbours' counts and shares take in part of that weight."], "values": {"filled_shells": {"Zr 4d": {"electrons_per_atom": 2.9, "centre_eV": -3.03, "lower_mark_eV": -4.9, "upper_mark_eV": -0.8}, "Rh 4d": {"electrons_per_atom": 8.3, "centre_eV": -2.57, "lower_mark_eV": -4.4, "upper_mark_eV": -0.8}, "Ga 4s": {"electrons_per_atom": 1.1, "centre_eV": -7.28, "lower_mark_eV": -8.2, "upper_mark_eV": -3.0}, "Ga 4p": {"electrons_per_atom": 2.3, "centre_eV": -3.28, "lower_mark_eV": -5.2, "upper_mark_eV": -0.8}}, "states_at_the_fermi_level_per_eV_per_atom": 0.55, "mean_states_per_eV_per_atom_in_ranges_from_the_fermi_level": {"−1.5 to 0 eV": 1.02, "−0.3 to 0 eV": 0.65, "0 to 0.3 eV": 0.46, "0 to 1.5 eV": 0.26}, "shares_at_the_fermi_level_percent": {"Rh 4d": 76, "Zr 4d": 9, "Ga 4p": 5, "the rest": 10}, "states_at_the_fermi_level_per_eV_per_atom_of_its_element": {"Zr 4d": 0.21, "Rh 4d": 0.67, "Ga 4s": 0.019, "Ga 4p": 0.21}}, "structure": {"cell": {"a": 5.519, "b": 10.932, "c": 4.045}, "sites": [["Zr", "4g", 0.1902, 0.1381, 0], ["Rh", "2b", 0, 0, 0.5], ["Rh", "4g", 0.1956, 0.3895, 0], ["Rh", "4h", 0.0586, 0.747, 0.5], ["Ga", "2d", 0, 0.5, 0.5]], "relaxed_in": "r²SCAN", "starting_structure": "a calculated one from the Alexandria database"}, "ground_state": {"method": "r²SCAN", "program": "our DFT code", "energy_above_hull_meV_per_atom": 0, "magnetic_order": "none"}, "notes_on_the_results": {"notes": ["Within 1.5 eV of the Fermi level the density of states, per eV and atom and averaged over about 0.1 eV, is highest (1.36) at the lower end of that range. Within 1.5 eV of the Fermi level it is lowest (0.076) at +1.00 eV."]}, "run_times": {"this_property": ["Our DFT code, r²SCAN single point with density of states (16 atoms, 252 k-points, 1,152-point k-mesh for the density of states): 41 s on 16 vCPUs (AMD EPYC)."]}}